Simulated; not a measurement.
{"formula": "K2MnSnCl6", "space_group": "P-1", "property": "relaxed structure and formation energy", "method": {"name": "r²SCAN+U+rVV10 (U = 1.7 eV on Mn)", "program": "dft", "known_error": "On oxides and halides with a U in our tests, it missed measured formation enthalpies by 0.03 eV per atom and volumes by 2% on average. Its competing phases and elements may have used any of our builds. Put on one zero, their energies agreed within 0.13 meV per atom in nine of ten, but about one magnetic run in fifty ended in another state."}, "notes": ["A learned potential took the relaxation's first steps, and DFT finished it. No distortion of lower symmetry was looked for, except any that an order of spins or orbitals brings, so the crystal may be unstable against one.", "The values with spin–orbit coupling rest on a further run, with no atom moved and the spins started along c. All the others leave it out.", "The hull is built from a list of measured and predicted phases of these elements, in the same method. Most of those were relaxed by a learned potential and then loosely by DFT, which in a few left the potential's cell as it was.", "The energies of the metals with a U, and of O₂, F₂ and Cl₂, each have a shift that is fitted to measured formation enthalpies.", "A label such as Cl1 counts that element's sites, in the structure's order.", "The formation energy is relative to bcc K, Mn's fitted energy, grey Sn and Cl₂'s fitted energy.", "Our list of phases has no other structure of this formula, so none was compared.", "Its gap is called direct or indirect in the zone of the magnetic cell, which is twice as large as the crystal's primitive cell and folds its bands.", "In our tests on five chlorides and bromides, the gap in r²SCAN with a U was up to 1.5 eV too narrow.", "r²SCAN+U+rVV10 can choose the wrong magnetic order, or give one to a crystal that really has none."], "structure": {"cell": {"a": 7.23, "b": 7.227, "c": 7.288, "alpha": 118.64, "beta": 90.48, "gamma": 119.3}, "sites": [["K", "2i", 0.2416, 0.5046, 0.7706], ["Mn", "1a", 0, 0, 0], ["Sn", "1f", 0.5, 0, 0.5], ["Cl", "2i", 0.1925, 0.4766, 0.1941], ["Cl", "2i", 0.2058, 0.071, 0.3348], ["Cl", "2i", 0.3094, 0.0134, 0.8357]], "relaxed_in": "r²SCAN+U+rVV10 (U = 1.7 eV on Mn)", "before_relaxation": {"source": "a calculated one from the Alexandria database", "space_group": "P-1", "cell": {"a": 7.335, "b": 7.354, "c": 7.401, "alpha": 119.31, "beta": 90.36, "gamma": 119.17}, "sites": [["K", "2i", 0.2412, 0.5064, 0.7716], ["Mn", "1a", 0, 0, 0], ["Sn", "1f", 0.5, 0, 0.5], ["Cl", "2i", 0.1947, 0.4735, 0.1941], ["Cl", "2i", 0.2087, 0.07, 0.3288], ["Cl", "2i", 0.3018, 0.0088, 0.8307]]}}, "values": {"formation_energy_eV_per_atom": -1.722, "energy_above_hull_meV_per_atom": 40, "band_gap_eV": 3.18, "gap_is_direct": false, "least_direct_gap_eV": 3.26, "density_g_per_cm3": 2.79, "volume_Å3_per_atom": 27.64, "magnetic_order": "antiferromagnetic", "kind_of_order_is_decided_in_this_method": true, "net_moment_μB_per_formula_unit": 0.0, "formation_energy_with_spin_orbit_eV_per_atom": -1.719, "band_gap_with_spin_orbit_eV": 3.12, "dimensions_of_bonding": 3, "is_polar": false, "nearest_neighbours_Å": {"Mn–Cl": 2.53, "Sn–Cl": 2.8, "K–Cl": 3.1}, "neighbours": {"K": "6 Cl at 3.10 to 3.48 Å [4 more Cl at 4.03 to 4.11 Å]", "Mn": "6 Cl at 2.53 Å [MnCl₆ octahedron]", "Sn": "6 Cl at 2.80 Å [SnCl₆ octahedron, angles 85 to 95°]", "Cl1": "1 Mn at 2.53 Å, 1 Sn at 2.80 Å (Mn–Cl–Sn 160°) and 2 K at 3.20 and 3.22 Å", "Cl2": "1 Mn at 2.53 Å, 1 Sn at 2.80 Å and 2 K at 3.10 and 3.48 Å", "Cl3": "1 Mn at 2.53 Å, 1 Sn at 2.80 Å (Mn–Cl–Sn 150°) and 2 K at 3.18 and 3.25 Å"}, "lowest_mixture_of_other_formulas": [{"formula": "KMnCl3", "space_group": "Pnma", "share_of_atoms": 0.417, "formation_energy_eV_per_atom": -1.919, "structure_is_from": "the Materials Project"}, {"formula": "KSn2Cl5", "space_group": "I4/mcm", "share_of_atoms": 0.4, "formation_energy_eV_per_atom": -1.444, "structure_is_from": "the Materials Project"}, {"formula": "K4MnCl6", "space_group": "R-3c", "share_of_atoms": 0.183, "formation_energy_eV_per_atom": -2.097, "structure_is_by_analogy": true}], "energy_above_that_mixture_meV_per_atom": 40}, "notes_on_the_results": {"notes": ["Through its 6 Cl, Mn shares corners with 6 Sn. Through its 6 Cl, Sn shares corners with 6 Mn. That count leaves out K.", "Occupations of the d shells' natural orbitals, out of 1 for each spin, with U = 1.7 eV on Mn: Mn, majority 1.00 × 3, 0.99 × 2 and minority 0.10 × 2, 0.03, 0.02 × 2."]}, "run_times": {"relaxation_and_ground_state": ["The learned potential PET-OMat, first guess at the structure, which DFT may not use (10 atoms): 11 s on 4 vCPUs (AMD EPYC).", "r²SCAN+U+rVV10 single point, 15 runs (spin-polarised): from 5 s (20 atoms, 24 k-points, light settings) to 19 s (10 atoms, 5×5×5 k-mesh) on 16 vCPUs, summing to 2.9 min.", "r²SCAN+U+rVV10 relaxation (10 atoms, 36 k-points, spin-polarised, 4 steps): 11 s on 16 vCPUs (Intel Xeon).", "r²SCAN+U+rVV10 single point with band energies, 3 runs (20 atoms, spin-polarised): from 15 s (12 k-points, bands at 10 k-points) to 58 s (72 k-points, bands at 88 k-points) on 16 vCPUs, summing to 98 s.", "r²SCAN+U+rVV10+SOC single point with band energies (20 atoms, 12 k-points, bands at 10 k-points): 37 s on 16 vCPUs (Intel Xeon).", "Together these used 85 vCPU-minutes."]}}